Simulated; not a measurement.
{"material": "amorphous SiO₂/largely crystalline HfO₂ with an oxide layer of 50% Ce and 50% Li", "family": "dipole layers between amorphous silica and largely crystalline hafnia", "design": {"dopant": "Li", "codopant": "Ce", "share": 50}, "added_cations_1e14_per_cm2": {"Ce": 3.63, "Li": 3.63}, "method": "Learned potentials made this structure. NEP89 quenched the two films, and PET-MAD relaxed them, and then, with every mass set to 25 u, melted the middle of the stack at 5000 K, held it at 3200 K for 4.5 ps, cooled it to 1400 K in 9 ps and then to 100 K, and relaxed it. r²SCAN at 500 eV (PAW, Γ point, dipole correction) then relaxed it for up to 12 steps, towards 0.12 eV/Å. Atoms tagged 0 stayed where the potentials put them, and those tagged 2 moved as one body. The undoped stacks' and crystalline oxides' values were calculated beforehand in the DFT code, with the same PAW files. A threshold shift is the vacuum step of a blank, which is the same stack with a layer of HfO₂, less this stack's.", "check_against_measurements": "This method missed its check: for six elements, differences between mean shifts were 0.32 V off, where 0.25 was allowed and predicting no change gives 0.44. That supports a large change's direction, and not its size. The other quantities are unchecked. No measured shift was compared for Ce. No measured shift was compared for Li.", "limits": "There is no silicon channel, gate metal or fixed charge, and the layer was put at the interface by hand. The potentials have no explicit long-range electrostatics. PET-MAD's energies favour large dipoles more than r²SCAN's do, so it probably exaggerates differences between layers. The slab's free faces can set its gap. The melt's height is fixed by an assumed volume for each oxide, which the added thickness mostly repeats.", "note": "This is one small glass. Its step scatters from glass to glass by 0.6 to 1.2 V, depending on the layer, so only the mean of many is a prediction. A state's shares are as the DFT code divides it among the atoms, and another division would give other shares.", "zero_of_the_shifts": "The blank only adds HfO₂ to HfO₂, which should shift nothing, yet its vacuum step lies 0.26 ± 0.05 V from that of the stack with no layer, for an unknown cause. So the zero of these shifts is unsure by about that much, and those from the blank were mostly more negative than the measured ones.", "threshold_shift_of_all_cells_V": {"mean": -0.729, "standard_error": 0.064, "cells": 121, "mean_from_the_stack_with_no_layer": -0.467}, "r2SCAN": {"vacuum_step_hafnia_less_silica_eV": -1.901, "slab_gap_eV": 0.653, "highest_filled_state_shares": {"O": 0.94, "Si": 0.04, "Hf": 0.0, "Ce": 0.0, "Li": 0.03}, "lowest_empty_state_shares": {"O": 0.04, "Si": 0.0, "Hf": 0.0, "Ce": 0.95, "Li": 0.0}, "threshold_shift_V": 0.11, "largest_force_left_eV_per_angstrom": 0.141, "dopants": {"Ce": {"effective_coordination_number": 4.67, "oxygen_bond_angstrom": 2.207, "share_of_its_oxygens_on_Si": 0.6, "share_of_its_oxygens_on_Hf": 0.45}, "Li": {"effective_coordination_number": 2.82, "oxygen_bond_angstrom": 1.94, "share_of_its_oxygens_on_Si": 0.82, "share_of_its_oxygens_on_Hf": 0.27}}, "Si_O_Si_bridges": 41, "oxygens_on_one_Si": 15, "O_O_bonds": 0}, "structure_from_the_learned_potentials": {"cell_angstrom": [10.5, 10.5, 28.0], "elements": "O O Si O Si O Si O O O O Si O Si O O Si O O O O O O Si O O O O Si O O O Si Si Si O O Si O O Si O Si O O Si Si O O Si O Si Si O Si Si O O O O O O O O O O O Si O O Si Si Hf O O Hf O Hf Hf O O O O O O Hf O Hf O O O O O Hf Hf O Hf Hf O O Hf Hf O O Hf Hf Hf O O Hf O Hf O O O O O O Hf Hf O O O Hf O Hf O O O O O O O O O O O O Hf O O O Hf Hf Ce Li O O O Ce O Ce O Ce Li O O Li O O O Li", "tags": "111000110001001010101111110011110111101001001100010100001011100110110101222222112212222211212222122111211211212111222212121211211121111121121121111111111111111111", "positions_angstrom": [[4.654, 4.548, 14.95], [3.838, 4.257, 12.454], [0.848, 6.535, 10.854], [10.055, 2.446, 8.896], [4.059, 4.326, 5.946], [10.076, 6.903, 7.738], [5.568, 7.696, 13.661], [7.515, 1.417, 12.576], [9.13, 8.247, 5.859], [6.52, 6.773, 7.701], [8.006, 0.011, 5.791], [4.682, 8.651, 11.183], [5.602, 4.932, 5.88], [1.937, 6.441, 5.638], [1.214, 7.591, 9.688], [5.473, 0.71, 6.528], [7.286, 2.717, 13.633], [7.048, 4.171, 7.933], [8.311, 6.498, 12.226], [9.766, 10.467, 7.644], [8.722, 0.517, 10.188], [5.531, 8.274, 9.836], [3.654, 7.626, 11.822], [2.755, 0.228, 12.011], [5.219, 2.71, 8.842], [9.966, 5.759, 10.38], [3.003, 5.303, 5.1], [2.064, 6.485, 7.263], [8.223, 1.755, 11.113], [7.593, 4.983, 10.164], [2.925, 3.363, 9.947], [6.864, 8.026, 14.678], [3.913, 1.186, 6.372], [8.379, 6.276, 10.638], [6.474, 3.886, 9.449], [3.942, 10.16, 10.972], [9.593, 2.597, 11.48], [9.46, 9.825, 6.154], [5.1, 4.882, 9.683], [7.665, 1.368, 7.986], [1.809, 9.397, 5.896], [8.045, 7.588, 9.722], [6.841, 5.403, 6.878], [6.835, 9.361, 7.904], [0.54, 7.015, 12.349], [2.615, 4.094, 11.391], [6.793, 7.977, 8.76], [0.389, 10.054, 5.37], [3.007, 0.001, 5.663], [7.509, 7.043, 15.864], [3.948, 2.685, 5.654], [4.082, 3.873, 8.863], [1.074, 7.456, 8.099], [0.328, 6.162, 5.333], [9.141, 1.09, 8.66], [9.542, 6.713, 6.211], [2.073, 9.573, 12.858], [3.537, 4.511, 7.427], [3.415, 1.316, 13.041], [6.444, 3.89, 12.929], [2.076, 5.509, 10.891], [3.166, 1.264, 7.818], [1.465, 8.93, 7.458], [1.386, 3.378, 12.194], [5.794, 8.86, 12.492], [2.218, 7.992, 5.134], [7.163, 2.657, 10.344], [5.112, 4.709, 13.377], [8.254, 5.712, 6.098], [1.534, 1.028, 11.176], [6.946, 0.243, 7.034], [0.511, 1.986, 12.058], [9.903, 8.876, 22.463], [2.899, 2.378, 20.894], [8.148, 4.782, 22.889], [8.151, 0.968, 21.374], [9.897, 2.38, 20.891], [4.65, 0.968, 21.377], [4.471, 5.255, 16.91], [8.139, 1.154, 19.269], [2.899, 7.626, 20.877], [1.151, 10.02, 22.895], [1.199, 0.577, 15.654], [8.154, 10.024, 22.895], [9.901, 5.099, 21.075], [6.401, 8.877, 22.467], [6.399, 10.353, 21.085], [1.152, 6.214, 21.357], [1.187, 3.06, 15.018], [0.833, 5.594, 14.723], [4.647, 10.024, 22.9], [0.761, 8.704, 18.207], [9.906, 7.626, 20.875], [2.901, 3.632, 22.475], [6.4, 3.635, 22.47], [8.148, 2.338, 22.846], [2.868, 2.781, 18.749], [9.899, 3.633, 22.473], [9.902, 10.353, 21.079], [8.318, 7.979, 16.915], [4.69, 0.171, 17.565], [9.994, 1.726, 15.344], [4.652, 2.336, 22.851], [9.878, 0.771, 17.446], [6.633, 7.566, 18.725], [1.151, 0.967, 21.373], [9.821, 2.558, 18.707], [1.149, 6.462, 19.336], [1.151, 7.578, 22.833], [9.807, 7.328, 18.628], [1.151, 4.776, 22.891], [0.916, 4.645, 16.587], [1.198, 8.434, 15.121], [3.186, 9.406, 18.068], [6.401, 5.1, 21.069], [8.153, 7.584, 22.828], [6.396, 2.379, 20.89], [2.902, 5.097, 21.077], [2.69, 7.539, 18.686], [8.151, 6.217, 21.355], [4.534, 0.295, 15.562], [4.652, 4.781, 22.891], [8.089, 6.328, 19.259], [2.9, 8.875, 22.465], [1.267, 1.204, 19.207], [8.022, 10.29, 17.675], [1.146, 2.333, 22.848], [4.66, 6.732, 19.051], [6.274, 6.425, 16.823], [4.889, 3.866, 18.382], [6.403, 7.63, 20.876], [2.891, 6.434, 17.019], [9.929, 3.212, 16.734], [2.972, 1.402, 17.294], [8.259, 8.927, 19.109], [8.307, 0.269, 15.486], [4.654, 7.583, 22.828], [6.497, 1.265, 17.363], [6.512, 2.647, 18.848], [2.901, 10.351, 21.081], [10.208, 5.985, 17.279], [4.634, 1.334, 19.267], [4.651, 6.216, 21.356], [1.365, 10.47, 17.573], [6.378, 0.0, 14.518], [0.824, 10.018, 14.114], [6.259, 2.091, 14.694], [8.296, 5.903, 15.088], [0.087, 1.197, 13.394], [9.64, 5.405, 13.538], [4.331, 8.016, 14.607], [2.272, 7.562, 13.839], [8.156, 3.648, 18.74], [3.02, 2.123, 15.028], [1.547, 1.863, 8.672], [8.738, 3.138, 14.188], [1.077, 3.703, 18.664], [9.419, 4.022, 9.525], [6.096, 9.241, 17.653], [2.893, 3.882, 16.876], [5.613, 6.205, 13.114], [4.356, 1.03, 9.21]]}, "structure_after_r2SCAN": {"cell_angstrom": [10.5, 10.5, 28.0], "elements": "O O Si O Si O Si O O O O Si O Si O O Si O O O O O O Si O O O O Si O O O Si Si Si O O Si O O Si O Si O O Si Si O O Si O Si Si O Si Si O O O O O O O O O O O Si O O Si Si Hf O O Hf O Hf Hf O O O O O O Hf O Hf O O O O O Hf Hf O Hf Hf O O Hf Hf O O Hf Hf Hf O O Hf O Hf O O O O O O Hf Hf O O O Hf O Hf O O O O O O O O O O O O Hf O O O Hf Hf Ce Li O O O Ce O Ce O Ce Li O O Li O O O Li", "tags": "111000110001001010101111110011110111101001001100010100001011100110110101222222112212222211212222122111211211212111222212121211211121111121121121111111111111111111", "positions_angstrom": [[4.818, 4.654, 14.813], [3.852, 4.285, 12.425], [0.9, 6.617, 10.838], [10.055, 2.446, 8.896], [4.059, 4.326, 5.946], [10.076, 6.903, 7.738], [5.542, 7.686, 13.556], [7.581, 1.497, 12.534], [9.13, 8.247, 5.859], [6.52, 6.773, 7.701], [8.006, 0.011, 5.791], [4.633, 8.693, 11.13], [5.602, 4.932, 5.88], [1.937, 6.441, 5.638], [1.235, 7.672, 9.678], [5.473, 0.71, 6.528], [7.308, 2.819, 13.564], [7.048, 4.171, 7.933], [8.421, 6.496, 12.205], [9.766, 10.467, 7.644], [8.749, 0.554, 10.205], [5.525, 8.271, 9.836], [3.614, 7.694, 11.83], [2.705, 0.295, 11.854], [5.225, 2.729, 8.82], [10.037, 5.801, 10.368], [3.003, 5.303, 5.1], [2.064, 6.485, 7.263], [8.251, 1.836, 11.06], [7.653, 4.991, 10.138], [2.922, 3.421, 9.905], [6.86, 8.049, 14.524], [3.913, 1.186, 6.372], [8.433, 6.287, 10.613], [6.48, 3.908, 9.438], [3.883, 10.174, 10.846], [9.582, 2.751, 11.39], [9.46, 9.825, 6.154], [5.117, 4.899, 9.686], [7.665, 1.368, 7.986], [1.809, 9.397, 5.896], [8.05, 7.605, 9.726], [6.841, 5.403, 6.878], [6.835, 9.361, 7.904], [0.598, 7.131, 12.324], [2.652, 4.17, 11.327], [6.793, 7.977, 8.76], [0.389, 10.054, 5.37], [3.007, 0.001, 5.663], [7.625, 7.081, 15.655], [3.948, 2.685, 5.654], [4.102, 3.892, 8.845], [1.074, 7.456, 8.099], [0.328, 6.162, 5.333], [9.141, 1.09, 8.66], [9.542, 6.713, 6.211], [2.016, 9.661, 12.741], [3.537, 4.511, 7.427], [3.394, 1.396, 12.84], [6.487, 3.94, 12.77], [2.14, 5.608, 10.882], [3.166, 1.264, 7.818], [1.465, 8.93, 7.458], [1.385, 3.465, 12.072], [5.698, 8.945, 12.47], [2.218, 7.992, 5.134], [7.129, 2.67, 10.326], [5.188, 4.798, 13.232], [8.254, 5.712, 6.098], [1.505, 1.101, 10.998], [6.946, 0.243, 7.034], [0.511, 2.09, 11.883], [10.09, 8.742, 22.21], [3.086, 2.245, 20.642], [8.335, 4.649, 22.637], [8.339, 0.835, 21.122], [10.085, 2.247, 20.639], [4.837, 0.835, 21.125], [4.648, 5.231, 16.817], [8.346, 1.008, 19.022], [3.087, 7.493, 20.625], [1.338, 9.887, 22.642], [1.38, 0.92, 15.333], [8.341, 9.891, 22.643], [10.089, 4.966, 20.822], [6.589, 8.744, 22.214], [6.587, 10.22, 20.833], [1.34, 6.08, 21.105], [1.267, 3.379, 14.778], [1.003, 5.898, 14.632], [4.835, 9.89, 22.648], [0.976, 8.667, 18.127], [10.093, 7.493, 20.622], [3.089, 3.498, 22.223], [6.588, 3.502, 22.218], [8.336, 2.205, 22.594], [3.008, 2.553, 18.504], [10.087, 3.499, 22.221], [10.09, 10.22, 20.826], [8.516, 8.058, 16.589], [4.89, 0.056, 17.277], [10.068, 1.859, 15.165], [4.84, 2.203, 22.598], [10.087, 0.679, 17.14], [6.806, 7.482, 18.525], [1.338, 0.834, 21.121], [10.07, 2.414, 18.477], [1.299, 6.341, 19.091], [1.338, 7.444, 22.581], [9.994, 7.292, 18.424], [1.339, 4.643, 22.638], [1.155, 4.717, 16.487], [1.499, 8.915, 15.41], [3.403, 9.262, 17.706], [6.588, 4.966, 20.817], [8.341, 7.451, 22.576], [6.584, 2.246, 20.638], [3.09, 4.963, 20.824], [2.812, 7.482, 18.482], [8.339, 6.084, 21.103], [4.791, 0.079, 15.243], [4.84, 4.647, 22.639], [8.272, 6.246, 19.003], [3.088, 8.742, 22.213], [1.492, 1.088, 18.902], [8.233, 10.183, 17.432], [1.334, 2.2, 22.595], [4.812, 6.593, 18.762], [6.453, 6.42, 16.639], [5.149, 3.766, 18.142], [6.59, 7.496, 20.624], [2.909, 6.241, 16.886], [10.127, 3.241, 16.601], [3.195, 1.254, 16.952], [8.452, 8.821, 18.883], [8.517, 0.314, 15.188], [4.842, 7.45, 22.576], [6.71, 1.139, 17.083], [6.726, 2.526, 18.593], [3.088, 10.218, 20.829], [10.317, 5.991, 17.021], [4.817, 1.186, 19.001], [4.839, 6.082, 21.104], [1.594, 10.249, 17.042], [6.605, 0.044, 14.285], [0.842, 10.213, 13.99], [6.274, 2.154, 14.591], [8.406, 5.938, 14.884], [0.094, 1.308, 13.212], [9.824, 5.415, 13.447], [4.315, 7.693, 14.576], [2.271, 7.738, 13.847], [8.372, 3.495, 18.559], [3.086, 2.288, 14.806], [1.555, 1.83, 8.658], [8.756, 3.238, 14.121], [1.299, 3.622, 18.457], [9.47, 4.056, 9.479], [6.291, 9.154, 17.482], [3.125, 3.745, 16.661], [5.692, 6.27, 12.84], [4.411, 1.035, 9.14]]}, "run_times": ["melt and quench of 2 cells with the learned potential PET-MAD, 64 runs (162 atoms): 2,129 to 5,358 s each on 4 vCPUs (AMD EPYC, Intel Xeon).", "r²SCAN relaxation, 128 runs (162 atoms): 332 to 5,263 s each on 16 vCPUs (AMD EPYC, Intel Xeon).", "HSE06 single point, 4 runs (162 atoms): 456 to 1,578 s each on 16 vCPUs (AMD EPYC, Intel Xeon)."]}